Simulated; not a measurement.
{"material": "amorphous Ga₀.₉Al₀.₁O₁.₅ on Si", "family": "amorphous insulators on silicon, germanium and other cubic channels", "design": {"channel": "Si", "host": "Ga", "guest": "Al", "share": 0.1, "nitrogen": 0}, "what": "one periodic stack of amorphous Ga₀.₉Al₀.₁O₁.₅ and Si(001), with two interfaces", "formula": "Al5Ga49O97Si88", "method": "A stack is periodic, with two abrupt interfaces on Si(001), and has no native oxide, interlayer, hydrogen or fixed charge. The insulator has just enough extra anions to take the electrons of the faces' cut bonds. The insulator was melted and quenched between the faces by the learned potential PET-MAD, with every mass set to 25 u, under restraints that keep the channel whole, its back bonds free of anions, the anions apart and the film unpolarised. Then r²SCAN relaxed it for up to about eight steps at one k-point, with the channel's inner planes held, and lined up the two sides by the potentials at their atoms. The insulator's edges are medians over 6 cells of the glass alone, which PET-MAD quenched and r²SCAN relaxed. They are from PBE0 with 1/ε∞ of exact exchange, in one snapshot of PET-MAD's zero-point and 300 K vibrations. The channel's edges are HSE06's at r²SCAN's lattice, with the valence edge raised as spin–orbit coupling raises r²SCAN's. The code is our DFT code, but for the channel's lattice and spin–orbit shift and the glass's ε∞, which are VASP's.", "check_against_measurements": {"summary": "This method failed its check, against internal photoemission from one group on 12 channels and photoemission from seven groups on silicon. Between channels, a change in the insulator's conduction edge over the channel's valence edge was 0.68 eV off (root mean square), where 0.5 was allowed and predicting no change gives 0.70. A change of insulator was 0.69 eV off for electrons, against 0.64, and 0.87 for holes, against 0.92. Without silica, both were about twice as far off as predicting no change. Against internal photoemission, the conduction edges of insulators other than silica lay 0.5 eV too low on silicon, on average, and 0.5 eV too high on germanium. Barriers for holes were 0.7 eV too high on average, and Al₂O₃'s and HfO₂'s on silicon 0.9 to 2.3 eV too high. Nine of the alloy channels weren't compared, SiGe among them. The channel's gap, which the barrier for electrons subtracts, is unchecked, as are the density, the permittivity and the bonds.", "properties": {}}, "caveats": ["The potential feels no long-range field, and it sets where the ions near the interface end up, and so the interface's dipole. Melting eight pairs again in r²SCAN moved their mean barriers by up to 0.7 eV, and the standard errors leave that out.", "A stack has a gap if r²SCAN gives it over 0.3 eV at its one k-point. The others are averaged in, and the mean is unsound if they are the majority.", "By our own rule, a cell is partly crystallised if its cations' strongest Bragg peak is over half a perfect crystal's. Glassy ones have 0.15 to 0.4 of it, and some lie between.", "The hybrid's gaps of these glasses can miss those of real films by about 2 eV either way. Silica's is 9.9 eV against a measured 8.9 (Afanas'ev and Stesmans, 2000)."], "this_stack": {"electron_barrier_ev": null, "hole_barrier_ev": null, "r2scan_gap_at_one_k_point_ev": 0.037}, "mean_of_all_stacks": {"electron_barrier_ev": null, "hole_barrier_ev": null, "percent_with_a_gap": 0.0}, "partly_crystallised": false, "strongest_bragg_peak_of_the_cations": 0.26, "mean_atom_of_the_channel_faces": {"bonds_to_insulator_anions": 2.125, "bonds_to_insulator_cations": 0.0, "bonds_along_the_face": 0.0, "share_with_under_four_bonds": 0.0}, "largest_force_left_ev_angstrom": 0.672, "quench_ps": 13.8, "structure_from_learned_potential": {"lattice_angstrom": [[10.88, 0.0, 0.0], [0.0, 10.88, 0.0], [0.0, 0.0, 31.694]], "sites_fractional": [["Si", 0.0229, 0.03, 0.4307], ["Si", 0.232, 0.2437, 0.4343], ["Si", 0.9416, 0.458, 0.4345], ["Si", 0.2462, 0.7477, 0.4254], ["Si", 0.5503, 0.0362, 0.4327], ["Si", 0.7447, 0.2477, 0.4191], ["Si", 0.4526, 0.4661, 0.4329], ["Si", 0.766, 0.7474, 0.4397], ["Si", 0.1128, 0.376, 0.3909], ["Si", 0.3795, 0.1265, 0.3924], ["Si", 0.1185, 0.8764, 0.3866], ["Si", 0.3663, 0.6141, 0.3853], ["Si", 0.6083, 0.3789, 0.386], ["Si", 0.8758, 0.1174, 0.3833], ["Si", 0.6314, 0.8683, 0.3922], ["Si", 0.8704, 0.6216, 0.3891], ["Si", 0.0005, 0.2497, 0.3434], ["Si", 0.2531, 0.0009, 0.3459], ["Si", 0.9967, 0.7461, 0.3446], ["Si", 0.2396, 0.4939, 0.3438], ["Si", 0.494, 0.2468, 0.3436], ["Si", 0.7466, 0.9909, 0.3438], ["Si", 0.5001, 0.7477, 0.3463], ["Si", 0.7438, 0.5016, 0.3445], ["Si", 0.125, 0.125, 0.3004], ["Si", 0.375, 0.375, 0.3004], ["Si", 0.125, 0.625, 0.3004], ["Si", 0.375, 0.875, 0.3004], ["Si", 0.625, 0.125, 0.3004], ["Si", 0.875, 0.375, 0.3004], ["Si", 0.625, 0.625, 0.3004], ["Si", 0.875, 0.875, 0.3004], ["Si", 0.0, 0.0, 0.2575], ["Si", 0.25, 0.25, 0.2575], ["Si", 0.0, 0.5, 0.2575], ["Si", 0.25, 0.75, 0.2575], ["Si", 0.5, 0.0, 0.2575], ["Si", 0.75, 0.25, 0.2575], ["Si", 0.5, 0.5, 0.2575], ["Si", 0.75, 0.75, 0.2575], ["Si", 0.125, 0.375, 0.2145], ["Si", 0.375, 0.125, 0.2145], ["Si", 0.125, 0.875, 0.2145], ["Si", 0.375, 0.625, 0.2145], ["Si", 0.625, 0.375, 0.2145], ["Si", 0.875, 0.125, 0.2145], ["Si", 0.625, 0.875, 0.2145], ["Si", 0.875, 0.625, 0.2145], ["Si", 0.0, 0.25, 0.1716], ["Si", 0.25, 0.0, 0.1716], ["Si", 0.0, 0.75, 0.1716], ["Si", 0.25, 0.5, 0.1716], ["Si", 0.5, 0.25, 0.1716], ["Si", 0.75, 0.0, 0.1716], ["Si", 0.5, 0.75, 0.1716], ["Si", 0.75, 0.5, 0.1716], ["Si", 0.125, 0.125, 0.1287], ["Si", 0.375, 0.375, 0.1287], ["Si", 0.125, 0.625, 0.1287], ["Si", 0.375, 0.875, 0.1287], ["Si", 0.625, 0.125, 0.1287], ["Si", 0.875, 0.375, 0.1287], ["Si", 0.625, 0.625, 0.1287], ["Si", 0.875, 0.875, 0.1287], ["Si", 0.0041, 0.997, 0.0861], ["Si", 0.2513, 0.2494, 0.0855], ["Si", 0.0022, 0.4993, 0.0836], ["Si", 0.2552, 0.7446, 0.0839], ["Si", 0.5032, 0.9956, 0.0835], ["Si", 0.7543, 0.2482, 0.0843], ["Si", 0.5086, 0.4941, 0.0849], ["Si", 0.7498, 0.7487, 0.0841], ["Si", 0.1341, 0.3766, 0.0398], ["Si", 0.3738, 0.1208, 0.0428], ["Si", 0.1257, 0.8693, 0.0424], ["Si", 0.3882, 0.6189, 0.0409], ["Si", 0.6338, 0.3704, 0.0392], ["Si", 0.8866, 0.1266, 0.0422], ["Si", 0.6302, 0.8744, 0.0371], ["Si", 0.8729, 0.6215, 0.0419], ["Si", 0.0299, 0.232, 0.9973], ["Si", 0.2284, 0.0163, 0.9994], ["Si", 0.983, 0.7609, 0.999], ["Si", 0.2922, 0.4686, 0.9972], ["Si", 0.4876, 0.2486, 0.9972], ["Si", 0.7896, 0.9801, 0.9993], ["Si", 0.5254, 0.7244, 0.9937], ["Si", 0.704, 0.4909, 0.978], ["O", 0.3403, 0.5949, 0.616], ["O", 0.2783, 0.9612, 0.9556], ["O", 0.7709, 0.8241, 0.8895], ["O", 0.5379, 0.5223, 0.7936], ["O", 0.8218, 0.5578, 0.7142], ["Ga", 0.0944, 0.435, 0.8412], ["Ga", 0.3681, 0.5228, 0.7851], ["O", 0.5585, 0.7578, 0.8383], ["O", 0.7237, 0.7161, 0.5842], ["Ga", 0.304, 0.7511, 0.7153], ["O", 0.1294, 0.1319, 0.4267], ["O", 0.4762, 0.538, 0.8848], ["O", 0.5464, 0.7431, 0.5218], ["Ga", 0.5529, 0.1226, 0.9036], ["O", 0.1267, 0.121, 0.9865], ["O", 0.9504, 0.9748, 0.6685], ["Ga", 0.9308, 0.413, 0.9217], ["O", 0.8022, 0.6253, 0.8107], ["Ga", 0.5319, 0.1056, 0.6613], ["O", 0.8946, 0.5682, 0.5731], ["O", 0.0004, 0.0211, 0.4818], ["O", 0.6883, 0.0535, 0.8725], ["O", 0.265, 0.7266, 0.8955], ["Ga", 0.7874, 0.4116, 0.6926], ["O", 0.8876, 0.8715, 0.9848], ["Ga", 0.5732, 0.3942, 0.896], ["O", 0.2666, 0.911, 0.7205], ["Ga", 0.0774, 0.9266, 0.8445], ["Ga", 0.25, 0.5029, 0.6555], ["Ga", 0.5938, 0.5928, 0.8446], ["Ga", 0.9732, 0.1915, 0.8506], ["O", 0.7228, 0.6401, 0.4716], ["Ga", 0.1141, 0.1865, 0.5398], ["O", 0.3635, 0.9617, 0.5406], ["O", 0.5964, 0.5513, 0.637], ["Ga", 0.9948, 0.3027, 0.7585], ["Ga", 0.6525, 0.8989, 0.8512], ["O", 0.8351, 0.5097, 0.9536], ["O", 0.6307, 0.7629, 0.7486], ["O", 0.2545, 0.2458, 0.5672], ["O", 0.2527, 0.4537, 0.8202], ["O", 0.4585, 0.9814, 0.8809], ["O", 0.4637, 0.9431, 0.7918], ["O", 0.0025, 0.3175, 0.5644], ["O", 0.354, 0.6885, 0.7693], ["Ga", 0.2594, 0.2764, 0.8019], ["O", 0.2387, 0.9485, 0.8586], ["O", 0.165, 0.6669, 0.4572], ["O", 0.953, 0.7522, 0.6319], ["Ga", 0.2806, 0.0171, 0.6785], ["O", 0.7016, 0.4807, 0.8655], ["O", 0.204, 0.2409, 0.4903], ["O", 0.6529, 0.1468, 0.444], ["Ga", 0.5658, 0.3341, 0.5662], ["O", 0.7977, 0.4096, 0.6322], ["O", 0.4742, 0.8125, 0.6056], ["O", 0.4049, 0.4408, 0.5487], ["Ga", 0.3006, 0.3118, 0.7127], ["O", 0.5235, 0.1573, 0.9584], ["Ga", 0.6065, 0.8255, 0.5687], ["Ga", 0.0382, 0.4806, 0.5758], ["O", 0.1051, 0.5413, 0.6253], ["Ga", 0.4968, 0.777, 0.7839], ["Ga", 0.8962, 0.9356, 0.7671], ["Ga", 0.0411, 0.0306, 0.6197], ["O", 0.1952, 0.6488, 0.6888], ["O", 0.7366, 0.354, 0.7832], ["Al", 0.6105, 0.5938, 0.5064], ["O", 0.5331, 0.993, 0.709], ["Ga", 0.7537, 0.0654, 0.5888], ["Ga", 0.5232, 0.4144, 0.6621], ["O", 0.1648, 0.107, 0.6499], ["O", 0.4582, 0.7474, 0.6886], ["Ga", 0.8587, 0.293, 0.5942], ["Ga", 0.7816, 0.6712, 0.7527], ["Ga", 0.3117, 0.576, 0.5572], ["O", 0.3862, 0.4673, 0.6928], ["O", 0.0453, 0.5184, 0.8889], ["O", 0.3899, 0.0638, 0.6326], ["O", 0.8453, 0.9308, 0.5614], ["O", 0.2628, 0.5336, 0.9515], ["Ga", 0.8446, 0.1098, 0.68], ["Ga", 0.4791, 0.6726, 0.6371], ["Ga", 0.2874, 0.2085, 0.6209], ["Ga", 0.0653, 0.6346, 0.4999], ["O", 0.8021, 0.0488, 0.7353], ["O", 0.6947, 0.0979, 0.6479], ["Al", 0.9225, 0.9087, 0.5099], ["Ga", 0.3406, 0.3179, 0.5156], ["O", 0.7202, 0.2302, 0.5684], ["Ga", 0.1025, 0.6755, 0.9057], ["Ga", 0.4061, 0.8291, 0.5013], ["O", 0.6277, 0.6222, 0.9781], ["Ga", 0.8905, 0.7476, 0.576], ["O", 0.3867, 0.3563, 0.984], ["O", 0.7614, 0.0431, 0.9535], ["O", 0.1292, 0.2626, 0.8426], ["O", 0.9798, 0.4393, 0.7963], ["O", 0.7041, 0.8268, 0.6646], ["Ga", 0.377, 0.6202, 0.9222], ["Ga", 0.7345, 0.5449, 0.5971], ["Ga", 0.8603, 0.7552, 0.8447], ["O", 0.3564, 0.3593, 0.4535], ["Ga", 0.333, 0.8831, 0.9107], ["O", 0.8343, 0.8516, 0.4676], ["Ga", 0.4971, 0.0634, 0.5306], ["O", 0.8832, 0.2734, 0.7113], ["O", 0.9165, 0.1845, 0.7945], ["O", 0.3761, 0.1565, 0.7097], ["O", 0.8931, 0.3329, 0.8695], ["Ga", 0.3167, 0.8578, 0.5839], ["O", 0.3922, 0.3578, 0.7643], ["O", 0.4523, 0.7585, 0.9477], ["O", 0.6096, 0.9951, 0.5678], ["O", 0.968, 0.0375, 0.8761], ["O", 0.5167, 0.2575, 0.8719], ["O", 0.8408, 0.345, 0.4432], ["O", 0.232, 0.3311, 0.6582], ["O", 0.4977, 0.5319, 0.4753], ["O", 0.3457, 0.8336, 0.4496], ["Ga", 0.7577, 0.1836, 0.7692], ["Al", 0.3685, 0.0083, 0.8334], ["Ga", 0.824, 0.9868, 0.905], ["O", 0.5862, 0.1803, 0.7681], ["O", 0.6473, 0.4834, 0.5501], ["O", 0.7904, 0.8831, 0.811], ["O", 0.3024, 0.7371, 0.541], ["O", 0.9895, 0.2853, 0.9515], ["O", 0.0227, 0.7689, 0.8614], ["Al", 0.4615, 0.0783, 0.7542], ["O", 0.3484, 0.1335, 0.7994], ["O", 0.9964, 0.7686, 0.5295], ["Ga", 0.8216, 0.44, 0.8249], ["O", 0.6269, 0.3933, 0.9491], ["O", 0.8888, 0.7943, 0.7329], ["Ga", 0.8655, 0.8261, 0.6754], ["O", 0.1544, 0.5349, 0.5384], ["O", 0.0759, 0.0405, 0.5637], ["Ga", 0.5713, 0.3596, 0.765], ["O", 0.624, 0.363, 0.7061], ["O", 0.4877, 0.2284, 0.5278], ["O", 0.0464, 0.7099, 0.9567], ["O", 0.9008, 0.1461, 0.6207], ["Al", 0.5898, 0.8423, 0.7009], ["O", 0.1632, 0.2911, 0.7505], ["O", 0.9691, 0.51, 0.4811], ["O", 0.1964, 0.8536, 0.6242], ["O", 0.5011, 0.29, 0.6229], ["O", 0.0462, 0.9517, 0.7898], ["Ga", 0.1153, 0.7101, 0.6401], ["O", 0.5193, 0.9823, 0.4804]]}, "structure_after_r2scan": {"lattice_angstrom": [[10.88, 0.0, 0.0], [0.0, 10.88, 0.0], [0.0, 0.0, 31.694]], "sites_fractional": [["Si", 0.0235, 0.0335, 0.4294], ["Si", 0.2307, 0.2483, 0.4336], ["Si", 0.9452, 0.4623, 0.433], ["Si", 0.2548, 0.7546, 0.4253], ["Si", 0.5545, 0.0446, 0.4312], ["Si", 0.7488, 0.2538, 0.4183], ["Si", 0.4535, 0.4764, 0.4329], ["Si", 0.765, 0.7456, 0.4349], ["Si", 0.1128, 0.3789, 0.3903], ["Si", 0.3816, 0.1314, 0.3925], ["Si", 0.1208, 0.8789, 0.387], ["Si", 0.368, 0.6185, 0.3844], ["Si", 0.6088, 0.3843, 0.3869], ["Si", 0.8774, 0.1214, 0.3825], ["Si", 0.6301, 0.8718, 0.3913], ["Si", 0.8728, 0.6214, 0.3869], ["Si", 0.0025, 0.2514, 0.3429], ["Si", 0.255, 0.0031, 0.346], ["Si", 0.0002, 0.7482, 0.3443], ["Si", 0.2413, 0.4953, 0.3436], ["Si", 0.4966, 0.2501, 0.3439], ["Si", 0.7486, 0.993, 0.3436], ["Si", 0.5013, 0.7497, 0.3454], ["Si", 0.7444, 0.5015, 0.3439], ["Si", 0.125, 0.125, 0.3004], ["Si", 0.375, 0.375, 0.3004], ["Si", 0.125, 0.625, 0.3004], ["Si", 0.375, 0.875, 0.3004], ["Si", 0.625, 0.125, 0.3004], ["Si", 0.875, 0.375, 0.3004], ["Si", 0.625, 0.625, 0.3004], ["Si", 0.875, 0.875, 0.3004], ["Si", 0.0, 0.0, 0.2575], ["Si", 0.25, 0.25, 0.2575], ["Si", 0.0, 0.5, 0.2575], ["Si", 0.25, 0.75, 0.2575], ["Si", 0.5, 0.0, 0.2575], ["Si", 0.75, 0.25, 0.2575], ["Si", 0.5, 0.5, 0.2575], ["Si", 0.75, 0.75, 0.2575], ["Si", 0.125, 0.375, 0.2145], ["Si", 0.375, 0.125, 0.2145], ["Si", 0.125, 0.875, 0.2145], ["Si", 0.375, 0.625, 0.2145], ["Si", 0.625, 0.375, 0.2145], ["Si", 0.875, 0.125, 0.2145], ["Si", 0.625, 0.875, 0.2145], ["Si", 0.875, 0.625, 0.2145], ["Si", 0.0, 0.25, 0.1716], ["Si", 0.25, 0.0, 0.1716], ["Si", 0.0, 0.75, 0.1716], ["Si", 0.25, 0.5, 0.1716], ["Si", 0.5, 0.25, 0.1716], ["Si", 0.75, 0.0, 0.1716], ["Si", 0.5, 0.75, 0.1716], ["Si", 0.75, 0.5, 0.1716], ["Si", 0.125, 0.125, 0.1287], ["Si", 0.375, 0.375, 0.1287], ["Si", 0.125, 0.625, 0.1287], ["Si", 0.375, 0.875, 0.1287], ["Si", 0.625, 0.125, 0.1287], ["Si", 0.875, 0.375, 0.1287], ["Si", 0.625, 0.625, 0.1287], ["Si", 0.875, 0.875, 0.1287], ["Si", 0.0023, 0.999, 0.0866], ["Si", 0.2499, 0.2507, 0.086], ["Si", 0.0033, 0.4974, 0.0843], ["Si", 0.2546, 0.7455, 0.0844], ["Si", 0.5016, 0.997, 0.0843], ["Si", 0.7541, 0.2488, 0.0848], ["Si", 0.5075, 0.4948, 0.0854], ["Si", 0.7465, 0.7513, 0.0847], ["Si", 0.1328, 0.3772, 0.0397], ["Si", 0.373, 0.123, 0.044], ["Si", 0.1263, 0.873, 0.0439], ["Si", 0.3864, 0.6204, 0.0419], ["Si", 0.6325, 0.3708, 0.0403], ["Si", 0.8856, 0.1291, 0.0425], ["Si", 0.6273, 0.8772, 0.0377], ["Si", 0.8818, 0.6316, 0.0452], ["Si", 0.0296, 0.2321, 0.9977], ["Si", 0.2277, 0.0194, 0.0019], ["Si", 0.9838, 0.7697, 0.0008], ["Si", 0.291, 0.4711, 0.9988], ["Si", 0.4856, 0.2526, 0.9997], ["Si", 0.7865, 0.9833, 0.0008], ["Si", 0.5262, 0.724, 0.9961], ["Si", 0.7027, 0.4902, 0.9811], ["O", 0.3458, 0.612, 0.6153], ["O", 0.2815, 0.9595, 0.9595], ["O", 0.7719, 0.8357, 0.8905], ["O", 0.5326, 0.5385, 0.7956], ["O", 0.8208, 0.5754, 0.7153], ["Ga", 0.0931, 0.4504, 0.8434], ["Ga", 0.3631, 0.5401, 0.7857], ["O", 0.5574, 0.7702, 0.8404], ["O", 0.7306, 0.7319, 0.5938], ["Ga", 0.3072, 0.7684, 0.715], ["O", 0.1354, 0.1306, 0.4272], ["O", 0.4709, 0.5444, 0.8874], ["O", 0.5685, 0.7682, 0.5199], ["Ga", 0.5512, 0.1306, 0.9062], ["O", 0.1265, 0.1216, 0.9863], ["O", 0.9369, 0.0087, 0.6691], ["Ga", 0.9306, 0.4205, 0.9251], ["O", 0.808, 0.6381, 0.8113], ["Ga", 0.5083, 0.1162, 0.6742], ["O", 0.8945, 0.5815, 0.5727], ["O", 0.9937, 0.0232, 0.4797], ["O", 0.6865, 0.0631, 0.8741], ["O", 0.2643, 0.7351, 0.8978], ["Ga", 0.7855, 0.4293, 0.694], ["O", 0.8849, 0.8757, 0.9858], ["Ga", 0.5721, 0.4029, 0.8972], ["O", 0.2593, 0.9271, 0.7137], ["Ga", 0.0738, 0.9401, 0.8469], ["Ga", 0.2524, 0.5202, 0.6555], ["Ga", 0.5837, 0.6036, 0.8472], ["Ga", 0.9741, 0.207, 0.8545], ["O", 0.723, 0.6401, 0.4679], ["Ga", 0.1087, 0.2009, 0.5395], ["O", 0.3689, 0.9804, 0.5386], ["O", 0.5945, 0.5653, 0.639], ["Ga", 0.9915, 0.3152, 0.76], ["Ga", 0.6556, 0.9091, 0.8517], ["O", 0.8397, 0.5111, 0.9609], ["O", 0.6294, 0.7732, 0.7501], ["O", 0.2521, 0.253, 0.5661], ["O", 0.249, 0.4722, 0.8218], ["O", 0.4528, 0.9936, 0.8844], ["O", 0.4584, 0.9564, 0.796], ["O", 0.0011, 0.3348, 0.5658], ["O", 0.3541, 0.7066, 0.7688], ["Ga", 0.2573, 0.2933, 0.8038], ["O", 0.2341, 0.9615, 0.862], ["O", 0.1818, 0.6704, 0.4585], ["O", 0.9648, 0.7881, 0.6303], ["Ga", 0.2534, 0.9945, 0.6626], ["O", 0.6972, 0.4954, 0.8668], ["O", 0.1975, 0.2528, 0.4893], ["O", 0.6582, 0.1528, 0.4435], ["Ga", 0.5457, 0.3682, 0.5658], ["O", 0.8012, 0.4351, 0.6339], ["O", 0.4969, 0.8294, 0.6014], ["O", 0.3952, 0.4543, 0.547], ["Ga", 0.2986, 0.3281, 0.7143], ["O", 0.5214, 0.1612, 0.961], ["Ga", 0.6446, 0.8525, 0.5652], ["Ga", 0.0401, 0.4982, 0.5754], ["O", 0.1084, 0.5611, 0.6244], ["Ga", 0.4963, 0.792, 0.7859], ["Ga", 0.8956, 0.9519, 0.7685], ["Ga", 0.0125, 0.0723, 0.6186], ["O", 0.1978, 0.6672, 0.688], ["O", 0.7333, 0.367, 0.7865], ["Al", 0.6107, 0.6121, 0.5046], ["O", 0.5265, 0.9986, 0.7171], ["Ga", 0.7101, 0.1213, 0.5994], ["Ga", 0.5178, 0.4305, 0.6638], ["O", 0.1574, 0.1208, 0.6433], ["O", 0.4605, 0.7655, 0.6866], ["Ga", 0.852, 0.3238, 0.5929], ["Ga", 0.7854, 0.6891, 0.7538], ["Ga", 0.3121, 0.5944, 0.5566], ["O", 0.3812, 0.4837, 0.6947], ["O", 0.0429, 0.5289, 0.8922], ["O", 0.3865, 0.0804, 0.6354], ["O", 0.8203, 0.9105, 0.5526], ["O", 0.2592, 0.5365, 0.9532], ["Ga", 0.8273, 0.1359, 0.6863], ["Ga", 0.4876, 0.694, 0.6345], ["Ga", 0.2933, 0.23, 0.6209], ["Ga", 0.0678, 0.6448, 0.4971], ["O", 0.7965, 0.0692, 0.741], ["O", 0.6681, 0.1393, 0.6572], ["Al", 0.9147, 0.9062, 0.505], ["Ga", 0.3347, 0.3298, 0.5136], ["O", 0.7004, 0.274, 0.5722], ["Ga", 0.101, 0.6853, 0.9075], ["Ga", 0.424, 0.8475, 0.4989], ["O", 0.6326, 0.6243, 0.982], ["Ga", 0.8941, 0.7592, 0.5748], ["O", 0.3863, 0.3602, 0.9851], ["O", 0.7568, 0.0484, 0.9553], ["O", 0.1292, 0.2784, 0.8458], ["O", 0.9781, 0.4499, 0.7991], ["O", 0.7051, 0.8636, 0.667], ["Ga", 0.3727, 0.6267, 0.9251], ["Ga", 0.7312, 0.5633, 0.5987], ["Ga", 0.8616, 0.7652, 0.8462], ["O", 0.3556, 0.3686, 0.4529], ["Ga", 0.3281, 0.8931, 0.9118], ["O", 0.8418, 0.8477, 0.4605], ["Ga", 0.4997, 0.0853, 0.5288], ["O", 0.8842, 0.2926, 0.7113], ["O", 0.9158, 0.1985, 0.7987], ["O", 0.3995, 0.1889, 0.7139], ["O", 0.8883, 0.3461, 0.8727], ["Ga", 0.3415, 0.8703, 0.581], ["O", 0.3885, 0.3753, 0.767], ["O", 0.4555, 0.7576, 0.9503], ["O", 0.6119, 0.0248, 0.5679], ["O", 0.9659, 0.0503, 0.8786], ["O", 0.5154, 0.2649, 0.8742], ["O", 0.846, 0.3483, 0.4429], ["O", 0.2301, 0.3466, 0.659], ["O", 0.4939, 0.5473, 0.4754], ["O", 0.3578, 0.8409, 0.4479], ["Ga", 0.7506, 0.1934, 0.7796], ["Al", 0.3641, 0.0227, 0.8369], ["Ga", 0.8225, 0.9973, 0.9069], ["O", 0.5814, 0.1948, 0.7746], ["O", 0.6371, 0.514, 0.5511], ["O", 0.791, 0.8924, 0.8119], ["O", 0.3211, 0.7522, 0.5387], ["O", 0.988, 0.2858, 0.9518], ["O", 0.0225, 0.7818, 0.8643], ["Al", 0.457, 0.094, 0.7595], ["O", 0.3418, 0.1461, 0.802], ["O", 0.001, 0.7763, 0.5268], ["Ga", 0.82, 0.4559, 0.827], ["O", 0.6315, 0.3971, 0.9492], ["O", 0.8891, 0.8149, 0.7323], ["Ga", 0.8672, 0.8514, 0.6747], ["O", 0.1556, 0.554, 0.5387], ["O", 0.0421, 0.0643, 0.5625], ["Ga", 0.5684, 0.3738, 0.7666], ["O", 0.6207, 0.3839, 0.708], ["O", 0.4851, 0.2491, 0.5263], ["O", 0.047, 0.7167, 0.9588], ["O", 0.8695, 0.1731, 0.6207], ["Al", 0.5904, 0.8555, 0.7033], ["O", 0.162, 0.3026, 0.7523], ["O", 0.9759, 0.5168, 0.4791], ["O", 0.2232, 0.8617, 0.623], ["O", 0.4761, 0.3224, 0.6206], ["O", 0.0446, 0.9631, 0.7922], ["Ga", 0.1196, 0.7279, 0.64], ["O", 0.5255, 0.9962, 0.4801]]}, "definitions": "The barrier for holes is the channel's valence edge less the insulator's, and that for electrons is the insulator's conduction edge less the channel's. By our own rule, the glass's valence edge passes over one filled level for every 20 anions, which in oxides usually puts it 0.2 to 0.7 eV under the highest, and with nitrogen can put it further. Its conduction edge passes over up to as many empty levels that are spread over fewer than ten atoms.", "notes_on_the_results": {"why_null": "Most of this design's stacks have no gap, so charge can cross their interfaces and pin the line-up. The mean barriers are left null, as are those of each stack with no gap."}, "run_times": ["r²SCAN and HSE06 on the channel's crystal in our DFT code (8 atoms): 26 s on 16 vCPUs (Intel Xeon).", "melt, quench and vibrations of the glass with PET-MAD, 6 runs (125 atoms): 2,692 to 2,818 s each on 4 vCPUs (AMD EPYC).", "r²SCAN relaxation of the glass in our DFT code, 6 runs (125 atoms): 127 to 565 s each on 16 vCPUs (AMD EPYC, Intel Xeon).", "levels of the glass in our DFT code, once with HSE06 and twice with dielectric-dependent PBE0, 6 runs (125 atoms): 370 to 1,237 s each on 16 vCPUs (AMD EPYC, Intel Xeon).", "melt and quench of the insulator on the channel with PET-MAD, 10 runs (239 atoms): 941 to 1,585 s each on 16 vCPUs (AMD EPYC).", "r²SCAN relaxation of the stack in our DFT code, 10 runs (239 atoms): 124 to 286 s each on 16 vCPUs (AMD EPYC, Intel Xeon)."]}